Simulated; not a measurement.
{"formula": "Cs2CeYSe4", "space_group": "P-3m1", "property": "electric field gradients and quadrupole couplings", "method": {"name": "r²SCAN+rVV10", "program": "dft", "known_error": "In our tests on 74 crystals, none a known magnet or with a U, 83 quadrupole couplings lay typically 10% from the measured ones, but small ones can be far off, and in four salts with nearly degenerate d orbitals Fe's Mössbauer splittings were mostly 1.6 to 3 times too large."}, "notes": ["The gradients are for atoms at rest. Vzz is the tensor's principal value of largest size. A coupling is the size of eQVzz/h, for the isotope's tabulated quadrupole moment Q (Stone, IAEA, INDC(NDS)-0833, 2021). A site's number counts its element's sites in the structure's order.", "Spin–orbit coupling is left out, which can move the gradients at and beside Ce. In our tests it moved some heavy elements' by next to nothing, and Bi's in Bi₂Se₃ by over half.", "The gradients are those of the magnetic state, whose order, uneven filling of the orbitals or slight distortion can give a site a gradient or an asymmetry that the structure's symmetry forbids. Where it makes a site's atoms differ, the largest is given. An NQR line leaves out the hyperfine field of that order, which would split it.", "The remaining notes are on the crystal's structure and ground state.", "r²SCAN leaves the 4f electron of trivalent Ce at the Fermi level, which can make an insulator a metal. A partly filled 4f shell has several states in r²SCAN, and a calculation can end in one that is up to 0.1 eV per atom above the lowest.", "Beside the open 4f shell of trivalent Ce, Eu or Yb, the gap in r²SCAN+rVV10 usually opens at the 4f levels, and was 4 to 8 times too narrow in our tests on five oxides.", "r²SCAN+rVV10 can choose the wrong magnetic order, or give one to a crystal that really has none."], "caution": "The crystal's structure or ground state is in some doubt; see the notes after the results.", "structure": {"cell": {"a": 4.305, "c": 16.622}, "sites": [["Cs", "2d", "1/3", "2/3", 0.2538], ["Ce", "1a", 0, 0, 0], ["Y", "1b", 0, 0, 0.5], ["Se", "2d", "1/3", "2/3", 0.5913], ["Se", "2d", "1/3", "2/3", 0.9013]], "relaxed_in": "r²SCAN+rVV10", "starting_structure": "a calculated one from the Open Quantum Materials Database"}, "values": {"sites": {"Cs": {"Vzz_1e21_V_per_m2": -14.1, "asymmetry": 0.0, "Vzz_axis": "along c", "isotope": "133Cs", "quadrupole_coupling_size_MHz": 1.17, "highest_NQR_line_MHz": 0.25}, "Ce": {"Vzz_1e21_V_per_m2": null}, "Y": {"Vzz_1e21_V_per_m2": 2.35, "asymmetry": 0.0}, "Se1": {"Vzz_1e21_V_per_m2": -1.71, "asymmetry": 0.0}, "Se2": {"Vzz_1e21_V_per_m2": 1.28, "asymmetry": 0.0}}}, "ground_state": {"method": "r²SCAN+rVV10", "program": "dft", "energy_above_hull_meV_per_atom": 5, "magnetic_order": "ferromagnetic", "kind_of_order_is_decided_in_this_method": false}, "notes_on_the_results": {"notes": ["In 10²¹ V/m², Vzz comes out as +2.12 (asymmetry 0.00) at Ce. That isn't given as a value, since the f shell may be partly filled, and this calculation can't be relied on for which of its orbitals are filled.", "The remaining notes are on the crystal's structure and ground state.", "The magnetic order is undecided, since the states that were compared may fill their orbitals differently."]}, "run_times": {"this_property": ["r²SCAN+rVV10 single point with electric field gradients, 3 runs (8 atoms, 225 k-points, spin-polarised): 25 to 43 s each on 16 vCPUs (Intel Xeon), summing to 98 s."]}}